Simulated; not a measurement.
{"formula": "DyPdBi", "space_group": "F-43m", "property": "elastic stiffness", "method": {"name": "r²SCAN, from the stresses under strains of about 2% with the atoms relaxed, at 0 K", "program": "our DFT code", "known_error": "In our tests of r²SCAN on semiconductors and insulators without moments, the bulk modulus was typically 6% from the measured one (167 crystals), and the shear modulus 4%, mostly too high (57)."}, "notes": ["The constants are the independent ones, in Voigt's notation.", "The first three moduli are a polycrystal's, as Hill's means of Reuss's and Voigt's bounds, and they give the sound speeds and the Debye temperature. The hydrostatic bulk modulus is a single crystal's, in the limit of zero pressure. The minimum conductivity is Cahill's estimate of what vibrations alone would carry in the same solid fully disordered, at high temperature, and isn't the crystal's.", "An elastically stable crystal can still have unstable vibrations.", "With 4f held in the core, any softening from those electrons' order or their response to a strain is left out. In our tests on 19 such crystals of trivalent lanthanides, eight of them elements, the bulk modulus was typically 4% from the measured one.", "The values leave out spin–orbit coupling.", "The remaining notes are on the crystal's structure and ground state.", "Dy is calculated as trivalent, with its 4f electrons held in the core, so their moment and levels are left out. Its PAW file is pslibrary's, regenerated with an added f projector that was set by agreement with VASP.", "Without spin–orbit coupling, the gap in r²SCAN of a compound of Pb, Bi or Po can be far wider than the real one, as it is in PbTe and Bi₂Te₃.", "The ground state's values with spin–orbit coupling are our DFT code's without it, plus the changes that VASP finds in r²SCAN, since our DFT code can't add it with our PAW files that hold 4f electrons in the core."], "structure": {"cell": {"a": 6.668}, "sites": [["Dy", "4a", 0, 0, 0], ["Pd", "4c", 0.25, 0.25, 0.25], ["Bi", "4b", 0.5, 0.5, 0.5]], "relaxed_in": "r²SCAN", "starting_structure": "a calculated one from the Materials Project"}, "values": {"bulk_modulus_GPa": 88.7, "shear_modulus_GPa": 42.8, "young_modulus_GPa": 111, "poisson_ratio": 0.29, "elastically_stable": true, "elastic_constants_GPa": {"C11": 142, "C12": 61.9, "C44": 44.6}, "density_g_per_cm3": 10.7, "hydrostatic_bulk_modulus_GPa": 88.7, "bulk_modulus_bounds_GPa": [88.7, 88.7], "shear_modulus_bounds_GPa": [42.8, 42.9], "universal_anisotropy_index": 0.01, "bulk_over_shear_modulus": 2.07, "young_moduli_along_x_y_z_GPa": [105, 105, 105], "linear_compressibilities_along_x_y_z_per_TPa": [3.76, 3.76, 3.76], "longitudinal_sound_speed_km_per_s": 3.69, "transverse_sound_speed_km_per_s": 2.0, "mean_sound_speed_km_per_s": 2.23, "debye_temperature_K": 228, "minimum_lattice_thermal_conductivity_W_per_m_K": 0.5}, "ground_state": {"method": "r²SCAN", "program": "our DFT code", "energy_above_hull_meV_per_atom": 0, "magnetic_order_without_4f_moments": "none"}, "run_times": {"this_property": ["Our DFT code, r²SCAN relaxation in a fixed cell for the elastic constants, 2 runs (3 atoms, 16×16×16 k-mesh): 64 s (4 steps) and 70 s (5 steps) on 16 vCPUs (AMD EPYC)."]}}